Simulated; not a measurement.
{"formula": "La4Pd3Ga", "space_group": "Pmm2", "property": "surface energy and work function", "of": {"face": "(0 0 1)", "terminations": ["La, with Pd at 0.51 Å, Pd at 2.43 Å, La at 2.96 Å and La at 5.58 Å beneath it as cut", "La, with Pd at 0.75 Å beneath it as cut"]}, "method": {"name": "r²SCAN on a slab", "program": "dft", "known_error": "In our r²SCAN tests, work functions were 0.2 eV too low on average and up to 0.7 (37 faces of 16 crystals), and five elements' mean surface energies within 21% of measurement; compounds' are untested."}, "notes": ["The surface stress is rough: in our test on one face of a metal, it went from 0.8 to 1.9 N/m with the mesh and the thickness.", "The slab's two sides differ, so its energy and stress are their means, and any pair of numbers is in the order of the terminations.", "The slab is bare and stoichiometric. A learned potential (PET-OMat) chose its cut and starting positions, from which r²SCAN relaxed it, with its middle held. A reconstruction may have been missed, and no other thickness was tried."], "structure": {"cell": {"a": 4.011, "b": 4.617, "c": 11.354}, "sites": [["La", "1a", 0, 0, 0], ["La", "1b", 0, 0.5, 0.2822], ["La", "1c", 0.5, 0, 0.5081], ["La", "1d", 0.5, 0.5, 0.7692], ["Pd", "1a", 0, 0, 0.7223], ["Pd", "1b", 0, 0.5, 0.553], ["Pd", "1c", 0.5, 0, 0.2163], ["Ga", "1d", 0.5, 0.5, 0.0647]], "relaxed_in": "r²SCAN", "starting_structure": "a calculated one from the Alexandria database", "slab": {"atoms": 8, "thickness_A": 11.4, "surface_cell": {"a": 4.01, "b": 4.62, "gamma": 90.0}}}, "values": {"mean_surface_energy_J_per_m2": 0.7, "work_function_eV": [2.58, 2.71], "mean_tensile_surface_stress_averaged_over_directions_N_per_m": 1.3, "outer_atoms_move_out_from_slab_middle_A": [{"La": -0.03}, {"La": -0.06}]}, "ground_state": {"method": "r²SCAN", "program": "dft", "energy_above_hull_meV_per_atom": 26, "magnetic_order": "none"}, "notes_on_the_results": {"notes": ["The cut breaks 21.6 La–La (3.99 Å) and 10.8 La–Pd (3.07 to 3.31 Å) bonds per nm², for the two new faces together.", "Another cut of this face gives 0.68 J/m², as the mean of its two sides."]}, "run_times": {"this_property": ["The learned potential PET-OMat, first guess at the structure, which DFT may not use (8 atoms): 7 s on 4 vCPUs (Intel Xeon).", "The learned potential PET-OMat, screening and relaxations of candidate slabs, 3 runs (at most 112 atoms): from 26 s (1 face) to 2.8 min (13 faces) on 16 vCPUs, summing to 4.2 min.", "r²SCAN relaxation in a fixed cell, 5 runs (cell with vacuum): from 17 s (8 atoms, 72 k-points, 4 steps) to 2.6 min (24 atoms, 36 k-points, 5 steps) on 16 vCPUs, summing to 5.6 min.", "r²SCAN single point, 2 runs (8 atoms, 168 k-points, cell with vacuum): 65 to 95 s each on 4 vCPUs (Intel Xeon).", "r²SCAN single point, 6 runs: from 20 s (8 atoms, 1,008 k-points) to 2.1 min (24 atoms, 70 k-points, cell with vacuum) on 16 vCPUs, summing to 6.9 min.", "Together these used 4.7 vCPU-hours.", "These runs were for 5 cuts of its faces together."]}}